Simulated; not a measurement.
{"formula": "Pd4Cu2B", "space_group": "C2/m", "property": "Bader charges", "method": {"name": "r²SCAN, with Bader's analysis of the density", "program": "our DFT code", "known_error": "In our tests on over 100 crystals, our DFT code's and VASP's mean charges of an element differed by 0.01 e in the median, and by about 0.3 e at most, in perchlorates, where our DFT code's match a calculation with all the electrons."}, "notes": ["A Bader charge is not an oxidation state: in a salt it's usually smaller, and in an alloy it also counts how the atoms share the space.", "Our own script averages the atoms' charges, and gives any maximum of the density on a bond between two like atoms of a non-metal or metalloid to those atoms.", "Electrons between the atoms, as in an electride, count as an atom's unless the density has a maximum there."], "structure": {"cell": {"a": 13.92, "b": 2.925, "c": 4.803, "beta": 108.68}, "sites": [["Pd", "4i", 0.0946, 0, 0.7506], ["Pd", "4i", 0.406, 0, 0.7373], ["Cu", "4i", 0.25, 0, 0.2477], ["B", "2a", 0, 0, 0]], "relaxed_in": "r²SCAN", "starting_structure": "a calculated one from the Alexandria database"}, "values": {"mean_charges_e": {"Pd": -0.19, "Cu": 0.19, "B": 0.39}, "mean_basin_volumes_Å3": {"Pd": 15.5, "Cu": 12.4, "B": 5.6}}, "ground_state": {"method": "r²SCAN", "program": "our DFT code", "energy_above_hull_meV_per_atom": 62, "magnetic_order": "none"}, "run_times": {"this_property": ["Our DFT code, r²SCAN single point with Bader charges (7 atoms, 972 k-points): 15 s on 16 vCPUs (AMD EPYC)."]}}